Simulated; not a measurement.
{"formula": "CaMgPd2Ga2", "space_group": "P-3m1", "property": "plasma frequency and Fermi velocity", "method": {"name": "r²SCAN", "program": "The DFT code and BoltzTraP2 26.3.1", "known_error": "In our tests on 28 metals, its plasma frequencies missed the measured ones by 13% in the median and were mostly too high, most of all in the magnets Fe and FeSn, at 1.7 and 2.6 times the measured."}, "notes": ["BoltzTraP2 interpolated the bands from 523 irreducible k-points. The sums over the Fermi surface are at 300 K, without spin–orbit coupling. The plasma frequency is Drude's, unscreened. All electrons are taken to have one mean free path λ, which isn't calculated. Correlations that make electrons heavier are left out."], "values": {"plasma_frequency_eV": 5.94, "rms_fermi_velocity_1e5_m_per_s": 8.44, "resistivity_times_mean_free_path_1e-16_ohm_m2": 12.4, "lowest_plasma_frequency_eV": 4.1, "highest_plasma_frequency_eV": 6.68, "resistivity_times_mean_free_path_along_best_axis_1e-16_ohm_m2": 10.2, "resistivity_times_mean_free_path_along_worst_axis_1e-16_ohm_m2": 21.3}, "structure": {"cell": {"a": 4.367, "c": 6.927}, "sites": [["Ca", "1a", 0, 0, 0], ["Mg", "1b", 0, 0, 0.5], ["Pd", "2d", "1/3", "2/3", 0.3198], ["Ga", "2d", "1/3", "2/3", 0.7086]], "relaxed_in": "r²SCAN", "starting_structure": "a calculated one from the Alexandria database"}, "ground_state": {"method": "r²SCAN", "program": "dft", "energy_above_hull_meV_per_atom": 11, "magnetic_order": "none"}, "notes_on_the_results": {"notes": ["The plasma frequency is 6.68 eV in the ab plane and 4.10 along c, with a root mean square of 5.94. On their own k-mesh, these sums have 0.36 states per eV and atom at the Fermi level.", "The resistivity times λ is 10.2 × 10⁻¹⁶ Ω m² in the ab plane and 21.3 along c, with a harmonic mean of 12.4."]}, "run_times": {"this_property": ["r²SCAN single point with band energies, 2 runs (6 atoms, 450 k-points): 16 s (bands at 82 k-points) and 24 s (bands at 238 k-points) on 4 vCPUs (AMD EPYC).", "r²SCAN single point with band energies, 3 runs (6 atoms, 450 k-points): from 9 s (bands at 523 k-points) to 13 s (bands at 320 k-points) on 16 vCPUs (AMD EPYC), summing to 33 s.", "BoltzTraP2, band interpolation and Boltzmann transport, 3 runs (6 atoms, 6 bands): from 10 s (238 irreducible k-points) to 11 s (82 irreducible k-points) on 4 vCPUs (AMD EPYC), summing to 31 s.", "Together these used 14 vCPU-minutes."]}}